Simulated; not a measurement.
{"formula": "C", "space_group": "Fd-3m", "property": "the gap and the moments in a hybrid functional", "method": {"name": "a hybrid functional, starting from the crystal as relaxed in r²SCAN", "program": "dft", "settings": {"hybrid": "r2SCANh"}, "run_in": "r²SCANh", "as_run": ["The DFT code calculated the crystal as relaxed in r²SCAN, with no atom moved, in r²SCANh, which has 10% exact exchange at every range, with the rest of exchange and correlation from r²SCAN."], "in_general": "Bands and any moments are made self-consistent in the hybrid from the ground state's magnetic order, with atoms held and without spin–orbit coupling. The less a crystal screens, the more exact exchange it needs. In our tests against 125 nonmagnetic solids' measured gaps, HSE06 was mostly nearer where PBE0 gave under 5 eV, which averaged 0.5 too wide. PBE0 was nearer above. Beyond 6.5 eV both fell short. The DFT code gives the levels and the moments, and our own scripts find the band edges among them."}, "notes": ["The DFT code calculated the crystal as relaxed in r²SCAN, with no atom moved, in r²SCANh, which has 10% exact exchange at every range, with the rest of exchange and correlation from r²SCAN."], "structure": {"origin_choice": 2, "cell": {"a": 3.56}, "sites": [["C", "8a", 0.125, 0.125, 0.125]], "relaxed_in": "r²SCAN", "starting_structure": "a measured one from the Crystallography Open Database"}, "values": {"band_gap_by_r²SCANh_in_eV": 5.07}, "notes_on_the_results": {"notes": ["Band gap (r²SCANh): 5.07 eV, indirect, from Γ to a point near k = (0.72, 0, 0). The least direct gap is 6.67 eV, at Γ. r²SCAN's own gap is 4.36 eV, and its least direct gap is 5.90 eV. Here k is in the reciprocal axes of the conventional cell."]}, "run_times": {"this_calculation": ["r²SCANh single point with band energies (2 atoms, 432 k-points, bands at 2 k-points): 2 s on 16 vCPUs (Intel Xeon)."]}}